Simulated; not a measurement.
{"formula": "Sc6InBi", "space_group": "P4/mmm", "property": "magnetic ground state among collinear orders", "method": {"name": "r²SCAN", "program": "dft", "known_error": "On metals with no moment on V to Ni or in an f shell in our tests, it told rightly whether a magnet has a net moment or is an antiferromagnet in 4 of 7, gave moments to 7 of 18 that have no magnetic order, and made weak magnets' moments several times too large. Its competing phases and elements may have used any of our builds. Put on one zero, their energies agreed within 0.13 meV per atom in nine of ten, but about one magnetic run in fifty ended in another state."}, "notes": ["The moments are spins alone, and a site's is that within a sphere whose radius is about 0.4 of its atom's shortest bond.", "A label such as Sc1 counts that element's sites, in the structure's order.", "The values with spin–orbit coupling rest on a further run, with no atom moved and the spins started along c. All the others leave it out.", "The polarisation is averaged over about 0.1 eV.", "r²SCAN can give a metal moments that are too large, or that the real one lacks, and can choose the wrong order."], "caution": "Some of these results are doubtful; see the notes after them.", "values": {"magnetic_order": "ferromagnetic", "kind_of_order_is_decided_in_this_method": true, "net_moment_μB_per_formula_unit": 5.41, "magnetisation_T": 0.33, "site_moments_μB": {"Sc1": 0.59, "Sc2": 0.75, "Sc3": 0.64, "In": -0.06, "Bi": -0.05}, "spin_polarisation_at_fermi_level_percent": 58, "with_spin_orbit": {"sizes_of_spin_moments_μB": {"Sc": {"from": 0.59, "to": 0.75}}, "net_spin_moment_μB_per_formula_unit": 5.4}, "without_it_on_the_same_k_points": {"sizes_of_spin_moments_μB": {"Sc": {"from": 0.59, "to": 0.75}}, "net_spin_moment_μB_per_formula_unit": 5.39}, "list_of_orders": [{"order": "parallel spins", "energy_meV_per_magnetic_atom": 0}, {"order": "spins opposed in none of the Sc1–Sc3 pairs at 3.18 Å, half of the Sc2–Sc3 pairs at 3.26 Å and none of the Sc2–Sc2 pairs at 4.56 Å", "energy_meV_per_magnetic_atom": 21}, {"order": "parallel spins (0.2 to 0.8 μB on Sc)", "energy_meV_per_magnetic_atom": 38}]}, "structure": {"cell": {"a": 4.556, "c": 9.103}, "sites": [["Sc", "1a", 0, 0, 0], ["Sc", "1b", 0, 0, 0.5], ["Sc", "4i", 0, 0.5, 0.2431], ["In", "1c", 0.5, 0.5, 0], ["Bi", "1d", 0.5, 0.5, 0.5]], "relaxed_in": "r²SCAN", "starting_structure": "a calculated one from the Alexandria database"}, "ground_state": {"method": "r²SCAN", "program": "dft", "energy_above_hull_meV_per_atom": 49}, "notes_on_the_results": {"notes": ["By their coarse meshes of k-points, the list's energies can be several meV off.", "This is the lowest state found from 16 collinear starts. The list's distances and energies, per Sc, are from rougher runs with fewer k-points, on the structure relaxed from parallel spins. With the two compared states relaxed and with the full k-points, the best other state lies 18.6 meV per Sc higher. The best other state turns over less often than the simplest orders do, as with two layers up and two down, or unevenly, as with one spin in four. Against parallel spins, the lowest of the simplest lies at +61 meV per Sc with the full k-points. The list leaves out further states, from +61 up."]}}